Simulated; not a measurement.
{"formula": "BaV(PO4)2", "space_group": "C2/m", "property": "altermagnetism and spin splitting", "method": {"name": "r²SCAN+U (U = 1 eV on V)", "program": "dft", "known_error": "Its classing of a given order agreed with a second analysis for all 137 antiferromagnets in our tests, so it is as sure as the calculated order and structure."}, "notes": ["These values belong to the calculated collinear order, which may well not be the real one, and another order would have others.", "In the calculated order, spins are opposed in half of the V–V pairs at 4.81 Å and in all at 5.20 Å. The real crystal's pattern can be another.", "The remaining notes are on the crystal's structure and ground state.", "r²SCAN+U can choose the wrong magnetic order, or give one to a crystal that really has none.", "A U can give moments to a compound with one d electron that really has none, as it does the metal SrVO₃, and VO₂, whose ions really pair."], "values": {"is_altermagnet": false, "largest_spin_moment_within_a_sphere_μB": 0.8}, "structure": {"cell": {"a": 8.104, "b": 5.202, "c": 7.749, "beta": 95.49}, "sites": [["Ba", "2a", 0, 0, 0], ["V", "2c", 0, 0, 0.5], ["P", "4i", 0.3699, 0, 0.7046], ["O", "4i", 0.2246, 0, 0.5596], ["O", "4i", 0.3151, 0, 0.8858], ["O", "8j", 0.0254, 0.257, 0.3192]], "relaxed_in": "r²SCAN+U (U = 1 eV on V)", "starting_structure": "a calculated one, made by putting other elements into a structure from the Materials Project or the Crystallography Open Database and relaxing it with the learned potential PET-OMat"}, "ground_state": {"method": "r²SCAN+U", "program": "dft", "energy_above_hull_meV_per_atom": 0, "magnetic_order": "antiferromagnetic"}, "notes_on_the_results": {"notes": ["It isn't an altermagnet, since a translation takes one spin's atoms to the other's, which makes the two spins' bands the same at every k-point. None of the orders that were searched is one."]}}